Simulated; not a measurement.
{"formula": "NaCaLuH6", "space_group": "P-6", "property": "band gap", "method": {"name": "HSE06, without phonons or spin–orbit coupling, but for the values that name the coupling", "program": "dft", "known_error": "In our tests on crystals other than halides to which it gave 4 to 6 eV, HSE06 missed 14 measured band gaps by 0.4 eV on average, nearly always too narrow, and 28 edges of absorption by as much, either way."}, "notes": ["HSE06's band edges were sought on its k-mesh, at points where the ground state's bands lie at or near their edges, and where its own levels pointed to a narrower gap. So a place that symmetry doesn't fix is usually taken from those bands, and is only rough.", "Coordinates of k are in the reciprocal axes of the conventional cell."], "structure": {"cell": {"a": 5.748, "c": 3.382}, "sites": [["Na", "1a", 0, 0, 0], ["Ca", "1c", "1/3", "2/3", 0], ["Lu", "1f", "2/3", "1/3", 0.5], ["H", "3j", 0.4281, 0.1033, 0], ["H", "3k", 0.059, 0.6895, 0.5]], "relaxed_in": "r²SCAN", "starting_structure": "a calculated one, made by putting other elements into a structure from the Materials Project or the Crystallography Open Database and relaxing it with the learned potential PET-OMat"}, "values": {"band_gap_eV": 4.23, "gap_type": "indirect", "valence_top_at": "M", "conduction_bottom_at": "near k = (0.32, 0.32, 0.32)", "least_direct_gap_eV": 4.79, "least_direct_gap_at": "M", "band_gap_with_spin_orbit_eV": 4.19}, "ground_state": {"method": "r²SCAN", "program": "dft", "energy_above_hull_meV_per_atom": 0, "band_gap_eV": 3.6, "magnetic_order": "none"}, "notes_on_the_results": {"notes": ["The gap with spin–orbit coupling is HSE06's, less the 0.04 eV that the coupling takes from the gap in r²SCAN on this structure."]}, "run_times": {"this_property": ["HSE06 single point with band energies (9 atoms, 96 k-points, bands at 5 k-points): 9 s on 16 vCPUs (AMD EPYC).", "r²SCAN+SOC single point with band energies (9 atoms, 112 k-points, with a search for the band edges over many further k-points): 13 s on 16 vCPUs (Intel Xeon).", "Together these used 5.9 vCPU-minutes.", "Of these, the runs added for a study of the band edges with spin–orbit coupling (methods run: r²SCAN+SOC) used 3.5 vCPU-minutes.", "A calculation may also rest on runs that weren't added for it."]}}